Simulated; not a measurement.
{"formula": "K2HgF4", "space_group": "Fdd2", "property": "effective masses", "method": {"name": "r²SCAN without spin–orbit coupling or phonons, as the bare bands' conductivity masses, averaged over each edge's carriers at 300 K", "program": "The DFT code and BoltzTraP2 26.3.1", "known_error": "We have no test on bands as narrow as its holes', whose masses depend strongly on the functional, and whose real carriers often hop as small polarons, while in our tests the electrons' masses of 12 semiconductors were 8% off HSE06's."}, "notes": ["A carrier's mass is the harmonic mean over directions.", "The distance to the next band is the least at one k-point, among the states within 0.1 eV of the edge.", "Spin–orbit coupling on its heavy atoms can change the masses markedly.", "Values are capped at 50 mₑ. A heavier mass is only rough, and the interpolation's noise can make it far too light.", "Coordinates of k are in the reciprocal axes of the conventional cell.", "The remaining notes are on the crystal's structure and ground state.", "The gap of a halide in r²SCAN is typically 25 to 35% too narrow, by our tests.", "With spin–orbit coupling a gap in r²SCAN is usually too narrow, so it needn't be nearer the real one than the gap without."], "caution": "The crystal's structure or ground state is in some doubt; see the notes after the results.", "structure": {"cell": {"a": 10.387, "b": 10.646, "c": 8.024}, "sites": [["K", "16b", 0.075, 0.188, 0], ["Hg", "8a", 0, 0, 0.3405], ["F", "16b", 0.1256, 0.4406, 0.5853], ["F", "16b", 0.0762, 0.15, 0.676]], "relaxed_in": "r²SCAN", "starting_structure": "a calculated one from the Alexandria database"}, "values": {"electron_mass_mₑ": 0.7, "electron_masses_by_direction_mₑ": {"along a": 0.64, "along b": 0.68, "along c": 0.79}, "electron_density_of_states_mass_mₑ": 0.68, "effective_density_of_conduction_states_at_300_K_per_cm3": 1.4e+19, "conduction_bottom_at": "Γ", "distance_to_the_next_conduction_band_eV": 1.98, "hole_mass_mₑ": 5.5, "hole_masses_by_direction_mₑ": {"along b": 3.5, "along a": 3.9, "along c": "over 50"}, "hole_density_of_states_mass_mₑ": 19, "effective_density_of_valence_states_at_300_K_per_cm3": 2.1e+21, "valence_top_at": "near k = (0.88, 0, 0)", "distance_to_the_next_valence_band_eV": 0.0}, "ground_state": {"method": "r²SCAN", "program": "dft", "energy_above_hull_meV_per_atom": 27, "magnetic_order": "none"}, "notes_on_the_results": {"notes": ["Holes, whose edge lies at a point near k = (0.88, 0, 0): 3.55 mₑ along b, 3.92 along a and 150 along c, with a harmonic mean of 5.52. Their density-of-states mass, with all bands and valleys, is 19.1 mₑ. At the edge's own wavevector, the next band lies 0.02 eV lower. Among the states within 0.1 eV of the edge, that vertical distance falls to zero.", "The remaining notes are on the crystal's structure and ground state.", "The crystal's relaxation moved far from the starting structure.", "The crystal lies 27 meV per atom above another structure of this formula, one built by analogy with a form of K₂HgCl₄, in space group Pbam."]}, "run_times": {"this_property": ["r²SCAN single point with band energies, 2 runs (14 atoms, 45 k-points): 12 s (bands at 1 k-point) and 32 s (bands at 57 k-points) on 4 vCPUs (Intel Xeon).", "r²SCAN single point with band energies, 4 runs (14 atoms, 45 k-points): from 21 s (bands at 320 k-points) to 39 s (bands at 251 k-points) on 16 vCPUs (Intel Xeon), summing to 2.1 min.", "BoltzTraP2, band interpolation and Boltzmann transport (14 atoms, 3 bands, 551 irreducible k-points): 4 s on 4 vCPUs (Intel Xeon).", "Together these used 37 vCPU-minutes."]}}